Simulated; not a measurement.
{"formula": "La2Rh4GaSn3", "space_group": "P-4m2", "property": "optical response and colour of a metal", "method": {"name": "r²SCAN", "program": "dft", "known_error": "In our tests on 21 metals, its reflectance near 633 nm missed the measured one by 4 percentage points in the median, but by 19 to 28 in copper, TiN and AuAl₂, and in an earlier test by 38 in VN."}, "notes": ["The spectrum is that of independent particles, without local fields or spin–orbit coupling. The free electrons' damping isn't calculated, but taken as 0.1 eV. The transitions between bands are smeared by 0.1 eV, and their lifetimes, which would smooth peaks and dips, are left out.", "A reflectance is a flat surface's at normal incidence, and the colour is that of its mirror reflection in daylight. They and ε are means over polarisations. The film is free-standing and has that mean ε, and the sunlight is AM1.5G. The sphere is far smaller than the wavelength, and a value for a range is a mean over photon energy.", "r²SCAN misplaces the f levels of La, so the transitions from or to them are unreliable.", "The lowest plasmon is taken as the first energy at which ε₁ rises through zero with an ε₂ under 2, or under 5 if that zero is sharp. The strongest peak of energy loss can lie far higher. Over 8 eV ε₁ often grazes zero, so the plasmon can be many eV wide, and another zero could have counted. Its energy hasn't been tested against measurement."], "values": {"unscreened_plasma_energy_of_free_electrons_eV": 3.71, "least_unscreened_plasma_energy_over_polarisations_eV": 2.33, "polarisation_of_plasmon_and_onset": "across c", "lowest_plasmon_eV": 13.02, "interband_onset_eV": null, "reflectance_percent": {"450 nm": 49, "550 nm": 50, "633 nm": 48, "650 nm": 48}, "permittivity_at_633_nm": {"ε1": 0.56, "ε2": 15}, "interband_ε2": {"0.5 eV": 70, "0.75 eV": 52, "1 eV": 33, "1.25 eV": 20, "1.5 eV": 14, "2 eV": 15, "3 eV": 8.4, "5 eV": 6.6}, "colour_CIELAB": {"L*": 76, "a*": -2, "b*": 1, "C*": 3}, "sunlight_absorbed_by_an_opaque_piece_percent": 43, "daylight_through_a_10_nm_film_percent": 29, "width_of_hyperbolic_range_eV": 0.0, "absorption_of_a_small_sphere_in_water_um2_per_um3": {"400 to 700 nm": 21, "700 to 1350 nm": 7.4}, "mean_interband_ε2_from_800_to_2500_nm": 36}, "structure": {"cell": {"a": 4.467, "c": 10.603}, "sites": [["La", "2g", 0, 0.5, 0.2538], ["Rh", "1a", 0, 0, 0], ["Rh", "1b", 0.5, 0.5, 0], ["Rh", "2g", 0, 0.5, 0.6248], ["Ga", "1c", 0.5, 0.5, 0.5], ["Sn", "1d", 0, 0, 0.5], ["Sn", "2g", 0, 0.5, 0.8695]], "relaxed_in": "r²SCAN", "starting_structure": "a calculated one from the Alexandria database"}, "ground_state": {"method": "r²SCAN", "program": "dft", "energy_above_hull_meV_per_atom": 26, "magnetic_order": "none"}, "notes_on_the_results": {"notes": ["The free electrons' plasma energy is 3.71 eV (4.2 across c and 2.3 along c). The plasmon is given for light polarised across c, where the crystal conducts best. That polarisation's ε₁ first rises through zero at 1.64 eV, but with an ε₂ of 15 that is too damped to count as a plasmon. The lowest zero that is sharp, or has little loss, is the plasmon at 13.02 eV.", "For light polarised across c, the ε₂ of the transitions between bands is already over 1 at 0.3 eV, the lowest energy that is looked at, so no onset is given. A clear window, in which it stays under 1 just above the plasmon, is looked for only where the plasmon lies under 5 eV.", "At 633 nm, by axis, ε is 0.11 + 18i across c and 1.5 + 11i along c. Depending on the polarisation, it reflects 52% across c and 41% along c, a contrast of 11 points.", "The absorption of a small sphere of it in water has no strong, clear peak between 0.5 and 5 eV, but rises to 63 μm² per μm³ by 5 eV. The sphere's plasmon needs ε₁ near −3.5 and a small ε₂.", "From 4.22 eV to 5.73 eV, ε₁ is negative for one polarisation and positive for another, and that is the widest of several such stretches. But to count as hyperbolic it has to be larger in size than ε₂ in both, and no such range is 0.05 eV wide. Within that stretch it comes nearest at 5.32 eV, where ε is 1.4 + 5.7i across c and −1.1 + 6.6i along c."]}, "run_times": {"this_property": ["r²SCAN single point with independent-particle optics (10 atoms, 294 k-points, 147-point k-mesh for the optics, 181 bands, k·p interpolation between the k-points): 1.9 min on 4 vCPUs (AMD EPYC)."]}}